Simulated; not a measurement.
{"formula": "Nb10Ga6C", "space_group": "P-31m", "property": "shifts of the vibrations at Γ with pressure", "method": {"name": "harmonic modes at Γ, from force constants by perturbation theory in r²SCAN, in cells with 2% less and more volume, with the shape and atoms relaxed", "program": "The DFT code, with our own scripts for the modes and their slopes", "known_error": "In our only test on a metal, Sb, the slope was nearly twice the measured one, while in 14 insulators without moments, half of 62 measured slopes, all under 10 cm⁻¹ per GPa, were met within 0.4."}, "notes": ["A Grüneisen parameter is −d ln ν/d ln V, and a slope is that times the frequency over the bulk modulus, both at zero pressure and 0 K.", "In our tests, two codes' Grüneisen parameters differed by up to 0.15 for lines above 170 cm⁻¹, and mostly by up to 0.4 for those from 90 to 150, and none under 90 was compared. For a line near 90 cm⁻¹ that pressure softens fast, they were −5.9 and −4.4.", "In our tests on 20 non-magnetic metals in r²SCAN, 1.5 times the k-points along each axis changed the highest line's Grüneisen parameter by 3% or less in 18, and by 10 and 14% in the other two.", "The k-points can move a metal's low modes far: in our tests a denser mesh raised one by half in one metal, and made a large imaginary one real in another."], "caution": "Some of these results are doubtful; see the notes after them.", "values": {"highest_mode_slope_cm-1_per_GPa": 3.2, "highest_mode_gruneisen_parameter": 1.09, "least_gruneisen_parameter_of_modes_from_50_cm-1": 0.97, "modes": [{"frequency_cm-1": 68, "symmetry": "Eg", "allowed_in": "Raman", "gruneisen_parameter": 1.5, "slope_cm-1_per_GPa": 0.6, "kinetic_energy_and_motion": "Nb 57%, Ga 43%"}, {"frequency_cm-1": 116, "symmetry": "Eg", "allowed_in": "Raman", "gruneisen_parameter": 1.5, "slope_cm-1_per_GPa": 0.9, "kinetic_energy_and_motion": "Nb 58%, Ga 42%"}, {"frequency_cm-1": 122, "symmetry": "Eu", "allowed_in": "infrared", "gruneisen_parameter": 1.9, "slope_cm-1_per_GPa": 1.3, "kinetic_energy_and_motion": "Nb 60%, Ga 39%; bends Nb₆C groups"}, {"frequency_cm-1": 126, "symmetry": "A1g", "allowed_in": "Raman", "gruneisen_parameter": 2.1, "slope_cm-1_per_GPa": 1.5, "kinetic_energy_and_motion": "Nb 64%, Ga 36%; bends Nb₆C groups"}, {"frequency_cm-1": 134, "symmetry": "Eu", "allowed_in": "infrared", "gruneisen_parameter": 1.8, "slope_cm-1_per_GPa": 1.3, "kinetic_energy_and_motion": "Nb 69%, Ga 29%"}, {"frequency_cm-1": 140, "symmetry": "A2u", "allowed_in": "infrared", "gruneisen_parameter": 2.0, "slope_cm-1_per_GPa": 1.6, "kinetic_energy_and_motion": "Nb 83%, Ga 17%"}, {"frequency_cm-1": 144, "symmetry": "Eg", "allowed_in": "Raman", "gruneisen_parameter": 1.9, "slope_cm-1_per_GPa": 1.5, "kinetic_energy_and_motion": "Nb 78%, Ga 22%"}, {"frequency_cm-1": 151, "symmetry": "A2u", "allowed_in": "infrared", "gruneisen_parameter": 1.4, "slope_cm-1_per_GPa": 1.2, "kinetic_energy_and_motion": "Nb 61%, Ga 37%; bends Nb₆C groups"}, {"frequency_cm-1": 155, "symmetry": "A2g", "allowed_in": "neither Raman nor infrared", "gruneisen_parameter": 1.5, "slope_cm-1_per_GPa": 1.3, "kinetic_energy_and_motion": "Nb 82%, Ga 18%"}, {"frequency_cm-1": 159, "symmetry": "A2g", "allowed_in": "neither Raman nor infrared", "gruneisen_parameter": 1.3, "slope_cm-1_per_GPa": 1.1, "kinetic_energy_and_motion": "Nb 80%, Ga 20%"}, {"frequency_cm-1": 164, "symmetry": "A1g", "allowed_in": "Raman", "gruneisen_parameter": 1.6, "slope_cm-1_per_GPa": 1.4, "kinetic_energy_and_motion": "Ga 61%, Nb 39%"}, {"frequency_cm-1": 166, "symmetry": "Eg", "allowed_in": "Raman", "gruneisen_parameter": 2.1, "slope_cm-1_per_GPa": 1.9, "kinetic_energy_and_motion": "Nb 94%; stretches Nb–C antisymmetrically"}, {"frequency_cm-1": 170, "symmetry": "Eu", "allowed_in": "infrared", "gruneisen_parameter": 1.97, "slope_cm-1_per_GPa": 1.9, "kinetic_energy_and_motion": "Nb 51%, Ga 49%"}, {"frequency_cm-1": 172, "symmetry": "A1u", "allowed_in": "neither Raman nor infrared", "gruneisen_parameter": 1.61, "slope_cm-1_per_GPa": 1.5, "kinetic_energy_and_motion": "Nb 73%, Ga 27%; bends Nb₆C groups"}, {"frequency_cm-1": 176, "symmetry": "Eg", "allowed_in": "Raman", "gruneisen_parameter": 1.94, "slope_cm-1_per_GPa": 1.9, "kinetic_energy_and_motion": "Nb 74%, Ga 26%"}, {"frequency_cm-1": 190, "symmetry": "Eu", "allowed_in": "infrared", "gruneisen_parameter": 1.78, "slope_cm-1_per_GPa": 1.9, "kinetic_energy_and_motion": "Nb 75%, Ga 22%; bends Nb₆C groups"}, {"frequency_cm-1": 199, "symmetry": "A2u", "allowed_in": "infrared", "gruneisen_parameter": 1.56, "slope_cm-1_per_GPa": 1.7, "kinetic_energy_and_motion": "Ga 54%, Nb 46%"}, {"frequency_cm-1": 200, "symmetry": "A1g", "allowed_in": "Raman", "gruneisen_parameter": 2.29, "slope_cm-1_per_GPa": 2.5, "kinetic_energy_and_motion": "Nb 51%, Ga 49%"}, {"frequency_cm-1": 215, "symmetry": "Eu", "allowed_in": "infrared", "gruneisen_parameter": 1.49, "slope_cm-1_per_GPa": 1.8, "kinetic_energy_and_motion": "Nb 90%"}, {"frequency_cm-1": 226, "symmetry": "A2u", "allowed_in": "infrared", "gruneisen_parameter": 1.76, "slope_cm-1_per_GPa": 2.2, "kinetic_energy_and_motion": "Ga 59%, Nb 39%"}, {"frequency_cm-1": 227, "symmetry": "A1g", "allowed_in": "Raman", "gruneisen_parameter": 1.89, "slope_cm-1_per_GPa": 2.4, "kinetic_energy_and_motion": "Ga 54%, Nb 46%"}, {"frequency_cm-1": 237, "symmetry": "Eg", "allowed_in": "Raman", "gruneisen_parameter": 1.8, "slope_cm-1_per_GPa": 2.4, "kinetic_energy_and_motion": "Nb 60%, Ga 40%"}, {"frequency_cm-1": 246, "symmetry": "Eu", "allowed_in": "infrared", "gruneisen_parameter": 1.64, "slope_cm-1_per_GPa": 2.2, "kinetic_energy_and_motion": "Ga 52%, Nb 48%"}, {"frequency_cm-1": 247, "symmetry": "A2g", "allowed_in": "neither Raman nor infrared", "gruneisen_parameter": 1.35, "slope_cm-1_per_GPa": 1.8, "kinetic_energy_and_motion": "Nb 65%, Ga 35%"}, {"frequency_cm-1": 254, "symmetry": "Eg", "allowed_in": "Raman", "gruneisen_parameter": 1.53, "slope_cm-1_per_GPa": 2.2, "kinetic_energy_and_motion": "Ga 65%, Nb 35%"}, {"frequency_cm-1": 261, "symmetry": "Eg", "allowed_in": "Raman", "gruneisen_parameter": 1.59, "slope_cm-1_per_GPa": 2.3, "kinetic_energy_and_motion": "Ga 56%, Nb 44%"}, {"frequency_cm-1": 266, "symmetry": "A1u", "allowed_in": "neither Raman nor infrared", "gruneisen_parameter": 1.51, "slope_cm-1_per_GPa": 2.2, "kinetic_energy_and_motion": "Ga 73%, Nb 27%"}, {"frequency_cm-1": 284, "symmetry": "Eu", "allowed_in": "infrared", "gruneisen_parameter": 1.58, "slope_cm-1_per_GPa": 2.5, "kinetic_energy_and_motion": "Ga 66%, Nb 34%"}, {"frequency_cm-1": 310, "symmetry": "A2u", "allowed_in": "infrared", "gruneisen_parameter": 1.77, "slope_cm-1_per_GPa": 3.0, "kinetic_energy_and_motion": "Nb 98%"}, {"frequency_cm-1": 322, "symmetry": "A2g", "allowed_in": "neither Raman nor infrared", "gruneisen_parameter": 1.82, "slope_cm-1_per_GPa": 3.2, "kinetic_energy_and_motion": "Nb 74%, Ga 26%"}, {"frequency_cm-1": 527, "symmetry": "A2u", "allowed_in": "infrared", "gruneisen_parameter": 0.97, "slope_cm-1_per_GPa": 2.8, "kinetic_energy_and_motion": "C 95%; stretches Nb–C antisymmetrically"}, {"frequency_cm-1": 534, "symmetry": "Eu", "allowed_in": "infrared", "gruneisen_parameter": 1.09, "slope_cm-1_per_GPa": 3.2, "kinetic_energy_and_motion": "C 95%; stretches Nb–C antisymmetrically"}], "bulk_modulus_GPa": 180, "percent_change_of_axes_for_1_percent_of_volume": {"a": 0.3, "c": 0.39}}, "structure": {"cell": {"a": 7.742, "c": 5.271}, "sites": [["Nb", "2c", "1/3", "2/3", 0], ["Nb", "2d", "1/3", "2/3", 0.5], ["Nb", "6k", 0.2364, 0, 0.2473], ["Ga", "6k", 0.4004, 0, 0.7462], ["C", "1a", 0, 0, 0]], "relaxed_in": "r²SCAN", "starting_structure": "a guess, made by putting other elements into another crystal's structure, and relaxing or resizing it with learned potentials"}, "ground_state": {"method": "r²SCAN", "program": "dft", "energy_above_hull_meV_per_atom": 0, "magnetic_order": "none"}, "notes_on_the_results": {"notes": ["If it's really a metal, free electrons largely hide the infrared lines.", "A separate calculation of its harmonic spectrum, by frozen waves, found no imaginary mode at its own wavevectors."]}, "run_times": {"this_property": ["r²SCAN relaxation in a fixed cell, 5 runs (17 atoms, 490 k-points): from 25 s (3 steps) to 60 s (4 steps) on 16 vCPUs, summing to 3.5 min.", "r²SCAN DFPT Γ-point phonons with their ground state, 3 runs (17 atoms, 490 k-points): 73 min to 1.8 h each on 16 vCPUs (Intel Xeon), summing to 4.3 h.", "Together these used 70 vCPU-hours."]}}